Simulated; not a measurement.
{"series": "Interstitial N at the 90° Shockley partial (double period) in diamond-cubic elements", "what_changes": "the host", "about": "These values are gathered from the members' own records, and the series may have further members that aren't given here. A pair of members is compared in the methods that have both. The methods disagree on it if two put it in opposite orders, each by more than any stated margin, and it's otherwise too close to tell if one is within that margin. Signs are counted likewise. A percentage is null where the mean size is within the margin. Agreement between methods doesn't show that they're right.", "quantities": [{"quantity": "the binding energy at the best place found, with the Fermi level at mid-gap unless a note says otherwise, in eV (positive for attraction)", "methods_and_checks": ["Plane-wave PAW DFT, on periodic arrays of dislocations 1 to 4 nm apart. r²SCAN relaxed the structures, and the other methods are single points. This kind of calculation missed its small check against measurements. In Si, r²SCAN binds neutral O 44% and neutral B 90% more strongly than measured, and neutral Au 53% more weakly, though measurements average over sites. A weaker check of sites, mostly against images of nitride alloys, passed with 9 of 10: in eight cases in GaN, AlN and diamond (four from one experiment) r²SCAN puts the solute on the observed side of the core, as its size alone would, and in GaN it picks the dislocation that gathers more Al, but not the one that gathers more Mg. Binding energies in other hosts, and the charge levels, are unchecked."], "members": [{"member": "diamond", "note": "Its record lists doubts.", "r²SCAN": 6.96, "HSE06": 6.91, "dielectric-dependent r²SCAN hybrid": 7.03}, {"member": "Si", "r²SCAN": 1.72, "HSE06": 1.73, "dielectric-dependent r²SCAN hybrid": 1.76}, {"member": "Ge", "note": "Its charge is −1 at the core and −1 in the perfect crystal. Its record lists doubts.", "r²SCAN": 1.9, "HSE06": 1.99, "dielectric-dependent r²SCAN hybrid": 1.91}], "agreement": {"margin": 0.03, "all methods": {"on_each_member's_sign": {"agree": 3, "disagree": 0}, "on_each_pair's_order": {"agree": 3, "disagree": 0}}, "HSE06 against r²SCAN": {"on_each_member's_sign": {"agree": 3, "disagree": 0}, "on_each_pair's_order": {"agree": 3, "disagree": 0}, "mean_difference": 0.0167, "mean_absolute_difference_as_percent_of_the_mean_size": 1.4, "mean_absolute_difference_in_changes_between_members_as_percent_of_their_mean_size": 2.7}, "dielectric-dependent r²SCAN hybrid against r²SCAN": {"on_each_member's_sign": {"agree": 3, "disagree": 0}, "on_each_pair's_order": {"agree": 3, "disagree": 0}, "mean_difference": 0.04, "mean_absolute_difference_as_percent_of_the_mean_size": 1.1, "mean_absolute_difference_in_changes_between_members_as_percent_of_their_mean_size": 1.1}}}]}